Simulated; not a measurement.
{"formula": "La2WO6", "space_group": "Pmn2_1", "property": "vacancy", "of": {"defect": "W vacancy", "charge": 0}, "method": {"name": "r²SCAN supercell, relaxed in a fixed cell", "program": "dft", "known_error": "In 25 pure metals the vacancy's energy was 0.3 eV from the measured one on average and up to 1.1 eV off, and five vacancies other than O's in compounds with a gap were 0.2 to 1.1 eV too low; no alloy or metallic compound was checked, and of magnetic compounds only two oxides, whose O vacancies were 0.3 and 0.9 eV too high."}, "notes": ["Only the neutral defect was calculated, though in a crystal with a gap a charged one may cost less.", "An element's sites are numbered in the order in which the structure lists them.", "The values leave out spin–orbit coupling.", "The remaining notes are on the crystal's structure and ground state.", "A real form can lie above another if it is made at high pressure or temperature. DFT can also misrank two forms, as r²SCAN puts rutile above anatase, and hcp Co above bcc.", "In a wide-gap oxide of Ti, V, Nb, Ta, Mo or W, the gap in r²SCAN is typically 0 to 15% below the measured edge of absorption, by our tests."], "values": {"formation_energy_with_its_atom_put_in_its_element_eV": null, "element_as": null, "change_of_net_moment_muB": null}, "structure": {"cell": {"a": 16.578, "b": 8.89, "c": 5.529}, "sites": [["La", "2a", 0, 0.0371, 0], ["La", "2a", 0, 0.7106, 0.4158], ["La", "4b", 0.1598, 0.0059, 0.5065], ["La", "4b", 0.1811, 0.3411, 0.0371], ["W", "2a", 0, 0.2492, 0.5205], ["W", "4b", 0.1682, 0.7299, 0.989], ["O", "2a", 0, 0.0077, 0.5414], ["O", "2a", 0, 0.4482, 0.5373], ["O", "4b", 0.0794, 0.2117, 0.2743], ["O", "4b", 0.0837, 0.2139, 0.7565], ["O", "4b", 0.0957, 0.874, 0.17], ["O", "4b", 0.0996, 0.7709, 0.7283], ["O", "4b", 0.1108, 0.5828, 0.1494], ["O", "4b", 0.2296, 0.572, 0.8593], ["O", "4b", 0.2416, 0.798, 0.231], ["O", "4b", 0.2449, 0.8608, 0.7701]], "relaxed_in": "r²SCAN", "starting_structure": "a measured one from the Crystallography Open Database"}, "ground_state": {"method": "r²SCAN", "program": "dft", "energy_above_hull_meV_per_atom": 7, "magnetic_order": "none"}, "notes_on_the_results": {"notes": ["Its energy isn't settled. Of the 73 atoms over 5.1 Å away, it moves 1 by more than the 0.5 Å that is allowed. The largest such move is O's 0.57 Å, so the supercell may be too small for it, or the crystal unstable. In a supercell of 108 atoms that repeats every 10.5 Å, the calculation gave 13.63 eV for the vacancy on W1, against bcc W (space group Im-3m). A lone vacancy's energy in this crystal may be very different, so nothing here counts as a value. A learned potential (PET-OMat) gave DFT its first guess. Ten further starting structures for DFT, on one of the sites, had a new bond or two between the vacancy's anions, or one anion moved into the empty site. One of the first kind gave the lowest form, though those anions moved apart again. Such a starting structure might lower another site too.", "The remaining notes are on the crystal's structure and ground state.", "The crystal lies 7 meV per atom above another structure of this formula, one from the Materials Project in space group P2_12_12_1."]}, "run_times": {"this_property": ["The learned potential PET-OMat, relaxations of a supercell with a vacancy (107 atoms, 2 defect positions): 4.7 min on 16 vCPUs (Intel Xeon).", "r²SCAN relaxation in a fixed cell, 23 runs (4 k-points): from 58 s (108 atoms, 8 steps) to 6.4 min (107 atoms, spin-polarised, 17 steps) on 16 vCPUs, summing to 67 min.", "r²SCAN single point, 31 runs: from 27 s (54 atoms, 32 k-points) to 2.8 min (107 atoms, 16 k-points, spin-polarised) on 16 vCPUs, summing to 38 min.", "Together these used 29 vCPU-hours.", "Its runs, timed or not, include those on the perfect crystal, but not any shared ones behind its element's energy."]}}